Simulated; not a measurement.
{"material": "amorphous Ge₂₂Te₆₃Se₁₅", "family": "infrared chalcogenide glasses", "design": {"base": "Te", "second": "Ge", "second_percent": 22, "third": "Se", "third_percent": 15, "fourth": null, "fourth_percent": 0}, "nominal_atomic_percent": {"Ge": 22.0, "Se": 15.0, "Te": 63.0}, "method": "A learned potential (a NEP) cooled 6 melts of about 100 atoms (starting temperature 1200 K) at 0.7 K/ps, under 0.3 GPa, and another, PET-MAD, annealed them. r²SCAN+rVV10 then relaxed each glass's atoms and volume at 0 K. The melts were cooled under a load, which was chosen to bring six trial glasses near their measured densities. So fast a quench leaves more disorder than a real glass has, and the composition may really crystallise or unmix. VASP then calculated the cells in r²SCAN+rVV10 at one k-point, without spin. A cell counts as relaxed if no force is over 0.15 eV/Å. A learned potential proposes how the ions follow a strain or a field, and directions in which it slides are pinned. That can leave one cell's modulus a fifth too high. The moduli are Voigt's averages, an upper bound. Neighbours are counted within 0.4 Å of the sum of their covalent radii but not across four-membered rings, and their means are over the atoms. The mean bond length averages each kind of bond's median. The formation energy is from the elements' crystals and molecules, whose runs had their own cutoff and k-meshes, with no correction. The electrons' responses are plain r²SCAN's. The spectrum is of independent electrons on a finer mesh, with the empty bands raised by HSE06's shift. Tauc's line is fitted where α is 100,000 to 400,000 per cm. The index is at 1550 nm, from that spectrum alone. The index leaves out the defects' absorption, below the Tauc gap or under 0.25 eV in r²SCAN. A nearly gapless cell's index can be a fifth from the others'.", "check_against_measurements": {"summary": "Against measurements on chalcogenide films and glasses, this method's mean error, and its root-mean-square error in a change, were: density 3% low and 4% (32 cases, and 1 with no value); Young's modulus 14% low and 20% (32 cases); index 7% high and 11% (18 cases); dielectric constant κ 4% high and 24% (8 cases, and 2 with no value); Tauc gap 22% low and 29% (27 cases). Over amorphous materials of all sorts, they were 1% high and 2% for 50 bond lengths, and 1% high and 13% for 53 coordination numbers. Between like materials the Tauc gap did no better than predicting no change. There were too few cases to judge dielectric constant κ. No formation energy or thermal conductivity was compared.", "properties": {"density": {"bar": "met", "least_change_taken_as_resolved": "10%"}, "Young's modulus": {"bar": "missed, with an error in a change of 20%, against a bar of 13% and 44% for predicting no change", "least_change_taken_as_resolved": "22%"}, "refractive index": {"bar": "missed, with an error in a change of 11%, against a bar of 3.5% and 22% for predicting no change", "least_change_taken_as_resolved": "13%"}, "mean bond length": {"bar": "missed, with an error in a change of 2.7% among films, against a bar of 2% and 22% for predicting no change", "least_change_taken_as_resolved": "4%"}, "mean coordination number": {"bar": "missed, with an error in a change of 13% (15% among films), against a bar of 10% and 69% for predicting no change", "least_change_taken_as_resolved": "17%"}}, "failed": {"Tauc gap, between like materials": "an error in a change of 29%, against a bar of 9% and 24% for predicting no change"}}, "remarks": ["Tauc's line is fitted to the cells' mean r²SCAN spectrum of independent electrons, raised by that much, where α is 100,000 to 400,000 cm⁻¹."], "caution": "Some of these results are doubtful; see the notes after them.", "density_g_per_cm3": {"mean": 5.274, "standard_error": 0.025, "cells": 6}, "youngs_modulus_gpa": {"mean": 19.312, "standard_error": 0.91, "cells": 6}, "refractive_index": {"mean": 4.125, "standard_error": 0.078, "cells": 4}, "static_dielectric_constant": {"mean": 27.249, "standard_error": 1.553, "cells": 3}, "tauc_gap_ev": {"mean": 0.763, "standard_error": 0.037, "cells": 4}, "mean_coordination": {"mean": 2.543, "standard_error": 0.02, "cells": 6}, "mean_bond_length_angstrom": {"mean": 2.643, "standard_error": 0.005, "cells": 6}, "formation_energy_ev_per_atom": {"mean": 0.021, "standard_error": 0.001, "cells": 6}, "reuss_lower_bound_on_youngs_modulus_gpa": 17.541, "neighbours": {"Ge": {"Ge": {"number": 0.136, "median_distance_angstrom": 2.55}, "Se": {"number": 1.25, "median_distance_angstrom": 2.394}, "Te": {"number": 2.462, "median_distance_angstrom": 2.633}}, "Se": {"Ge": {"number": 1.833, "median_distance_angstrom": 2.394}, "Te": {"number": 0.189, "median_distance_angstrom": 2.602}}, "Te": {"Ge": {"number": 0.86, "median_distance_angstrom": 2.633}, "Se": {"number": 0.045, "median_distance_angstrom": 2.602}, "Te": {"number": 1.307, "median_distance_angstrom": 2.829}}}, "spectrum": {"note": "Near and below the gap it includes the defect states that so fast a quench leaves.", "photon_energy_ev": [0.3, 0.8, 1.3, 1.8, 2.3, 2.8, 3.3, 3.8], "epsilon_2": [0.0, 1.808, 6.363, 11.836, 14.525, 13.995, 11.688, 10.076]}, "notes_on_the_results": {"remarks": ["Cell 2 gave no response to a field. The electrons didn't reach self-consistency.", "Cell 1's response to a field is kept, but is doubtful. Its gap in r²SCAN is under 0.25 eV on the spectrum's finer mesh, and defect levels often inflate such a cell's ε∞, which here is 14.3.", "Where a cell's gap on that mesh is over 0.25 eV, ε∞ is 14.7, 15.4.", "HSE06's highest filled and lowest empty levels at Γ, which may be a defect's, lie 0.50, 0.91, 0.84, 0.90 eV apart in the cells. It puts the six levels on each side of the gap 0.35 eV further apart, on average, than r²SCAN does.", "The cells' own indices are 4.094, 3.914, 4.250, 4.239, and those cells' mean density is 5.251 g/cm³.", "These cells' mean spectrum absorbs at the index's wavelength (α is about 20,000 cm⁻¹), so that figure is the real part."]}, "run_times": ["melt and quench on a learned NEP in LAMMPS, and an anneal on PET-MAD-S 1.6, 6 runs (100 atoms): 629 to 1,076 s each on 4 vCPUs (AMD EPYC, Intel Xeon).", "r²SCAN+rVV10 relaxation in VASP, 6 runs (100 atoms): 776 to 4,186 s each on 16 vCPUs (AMD EPYC, Intel Xeon).", "r²SCAN response to a field in VASP, 3 runs (100 atoms): 2,755 to 3,940 s each on 16 vCPUs (AMD EPYC).", "r²SCAN+rVV10 force constants in VASP, 3 runs (100 atoms): 751 to 841 s each on 16 vCPUs (AMD EPYC).", "r²SCAN+rVV10 elastic constants in VASP, 6 runs (100 atoms): 1,224 to 1,785 s each on 16 vCPUs (AMD EPYC).", "HSE06 levels in VASP, 4 runs (100 atoms): 181 to 327 s each on 16 vCPUs (AMD EPYC).", "r²SCAN optical spectrum in VASP, 4 runs (100 atoms): 449 to 1,029 s each on 16 vCPUs (AMD EPYC, Intel Xeon).", "r²SCAN response to a field in VASP, with no result: 4,227 s on 16 vCPUs (Intel Xeon)."]}